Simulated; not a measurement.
{"formula": "Ra5Po4S", "space_group": "Immm", "property": "Bader charges", "method": {"name": "r²SCAN+rVV10, with Bader's analysis of the density", "program": "our DFT code", "known_error": "In our tests on over 100 crystals, our DFT code's and VASP's mean charges of an element differed by 0.01 e in the median, and by about 0.3 e at most, in perchlorates, where our DFT code's match a calculation with all the electrons."}, "notes": ["A Bader charge is not an oxidation state: in a salt it's usually smaller, and in an alloy it also counts how the atoms share the space.", "Our own script averages the atoms' charges, and gives any maximum of the density on a bond between two like atoms of a non-metal or metalloid to those atoms.", "The values leave out spin–orbit coupling.", "The remaining notes are on the crystal's structure and ground state.", "Nearly all the compounds of Po and Ra from which the hull is built are copies of like elements' compounds, so a missing competing phase is likelier than usual.", "Without spin–orbit coupling, the gap in r²SCAN+rVV10 of a compound of Pb, Bi or Po can be far wider than the real one, as it is in PbTe and Bi₂Te₃.", "With spin–orbit coupling a gap in r²SCAN+rVV10 is usually too narrow, so it needn't be nearer the real one than the gap without."], "structure": {"cell": {"a": 5.053, "b": 7.232, "c": 25.536}, "sites": [["Ra", "2a", 0, 0, 0], ["Ra", "4i", 0, 0, 0.203], ["Ra", "4i", 0, 0, 0.4123], ["Po", "4j", 0.5, 0, 0.0999], ["Po", "4j", 0.5, 0, 0.3063], ["S", "2d", 0.5, 0, 0.5]], "relaxed_in": "r²SCAN+rVV10", "starting_structure": "a guess, made by putting other elements into another crystal's structure, with its cell estimated from like compounds, by learned potentials and a fit to DFT's volumes"}, "values": {"mean_charges_e": {"Ra": 1.43, "Po": -1.4, "S": -1.52}, "mean_basin_volumes_Å3": {"Ra": 35.2, "Po": 61.4, "S": 45.1}}, "ground_state": {"method": "r²SCAN+rVV10", "program": "our DFT code", "energy_above_hull_meV_per_atom": 38, "magnetic_order": "none"}, "run_times": {"this_property": ["Our DFT code, r²SCAN+rVV10 single point with Bader charges (10 atoms, 96 k-points): 70 s on 4 vCPUs (Intel Xeon)."]}}